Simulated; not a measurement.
{"series": "Reduction of As(V) with 1 × phosphate, at a net charge of q, to As(III), with a proton for each electron", "what_changes": "the net charge q, by protons", "about": "These values are gathered from the members' own records, and the series may have further members that aren't given here. A pair of members is compared in the methods that have both. The methods disagree on it if two put it in opposite orders, each by more than any stated margin, and it's otherwise too close to tell if one is within that margin. Signs are counted likewise. A percentage is null where the mean size is within the margin. Agreement between methods doesn't show that they're right.", "quantities": [{"quantity": "standard potential against the hydrogen electrode, in V, with 12 outer waters", "methods_and_checks": ["Single points in def2-TZVPD and SMD water, with any CCSD(T) in a local approximation (DLPNO) and near its basis limit, on B3LYP-D4's structures and vibrations of the lowest forms that a learned potential proposed, at 25 °C. Any CCSD(T) has ωB97M-V's outer waters. All methods share their arrangements, which scatter by about 6 kJ/mol a solute, so small differences between members may be chance. Against 76 potentials that were measured, or follow from measured constants, ωB97M-V's values with 12 outer waters were 0.20 V off on average (34% of their mean size), with a mean error of +0.12. The other methods' average misses were: PBE0-D3(BJ) 0.19, r²SCAN-D4 0.31, CCSD(T) 0.08 (on 12). Between like-charged cases that differ only in the ion or the ligand, the 104 changes were off by 35% of their measured mean size, and 96% of the 83 of 0.2 V or more had the right sign. Within one oxidation state, the 46 changes were off by 14% of their measured mean size, and 100% of the 35 of 0.2 V or more had the right sign. The check of ωB97M-V, whose marks were 0.3 V, 50% and 85%, was passed."], "members": [{"member": "q = −1", "note": "[As(HPO₄)(OH)₄]⁻ + 2 H⁺ + 2 e⁻ ⇌ [As(HPO₄)(OH)₂]⁻ + 2 H₂O.", "ωB97M-V": 0.62, "PBE0-D3(BJ)": 0.64, "r²SCAN-D4": 0.54, "CCSD(T)": 0.74}, {"member": "q = −2", "note": "[AsO₂(HPO₄)(OH)]²⁻ + 2 H⁺ + 2 e⁻ ⇌ [As(PO₄)(OH)₂]²⁻ + H₂O.", "ωB97M-V": 0.43, "PBE0-D3(BJ)": 0.4, "r²SCAN-D4": 0.32, "CCSD(T)": 0.44}], "agreement": {"margin": 0.05, "all methods": {"on_each_member's_sign": {"agree": 2, "disagree": 0}, "on_each_pair's_order": {"agree": 1, "disagree": 0}}, "PBE0-D3(BJ) against ωB97M-V": {"on_each_member's_sign": {"agree": 2, "disagree": 0}, "on_each_pair's_order": {"agree": 1, "disagree": 0}, "mean_difference": -0.005, "mean_absolute_difference_as_percent_of_the_mean_size": 4.8, "mean_absolute_difference_in_changes_between_members_as_percent_of_their_mean_size": 26.3}, "r²SCAN-D4 against ωB97M-V": {"on_each_member's_sign": {"agree": 2, "disagree": 0}, "on_each_pair's_order": {"agree": 1, "disagree": 0}, "mean_difference": -0.095, "mean_absolute_difference_as_percent_of_the_mean_size": 18.1, "mean_absolute_difference_in_changes_between_members_as_percent_of_their_mean_size": 15.8}, "CCSD(T) against ωB97M-V": {"on_each_member's_sign": {"agree": 2, "disagree": 0}, "on_each_pair's_order": {"agree": 1, "disagree": 0}, "mean_difference": 0.065, "mean_absolute_difference_as_percent_of_the_mean_size": 12.4, "mean_absolute_difference_in_changes_between_members_as_percent_of_their_mean_size": 57.9}}}, {"quantity": "standard potential against the hydrogen electrode, in V, with no outer waters", "methods_and_checks": ["Single points in def2-TZVPD and SMD water, with any CCSD(T) in a local approximation (DLPNO) and near its basis limit, on B3LYP-D4's structures and vibrations of the lowest forms that a learned potential proposed, at 25 °C. Each species' form was chosen by ωB97M-V, allowing for outer waters, and so needn't be its lowest without them, or in another method. Against 76 potentials that were measured, or follow from measured constants, ωB97M-V's values with no outer waters were 0.47 V off on average (83% of their mean size), with a mean error of +0.43. The other methods' average misses were: PBE0-D3(BJ) 0.36, r²SCAN-D4 0.27, LC-ωPBE-D3(BJ) 0.44, CCSD(T) 0.29 (on 12). Between like-charged cases that differ only in the ion or the ligand, the 104 changes were off by 29% of their measured mean size, and 99% of the 83 of 0.2 V or more had the right sign. Within one oxidation state, the 46 changes were off by 18% of their measured mean size, and 100% of the 35 of 0.2 V or more had the right sign. The check of ωB97M-V, whose marks were 0.3 V, 50% and 85%, was missed."], "members": [{"member": "q = −1", "note": "[As(HPO₄)(OH)₄]⁻ + 2 H⁺ + 2 e⁻ ⇌ [As(HPO₄)(OH)₂]⁻ + 2 H₂O.", "ωB97M-V": 0.7, "PBE0-D3(BJ)": 0.66, "r²SCAN-D4": 0.55, "LC-ωPBE-D3(BJ)": 0.61, "CCSD(T)": 0.82}, {"member": "q = −2", "note": "[AsO₂(HPO₄)(OH)]²⁻ + 2 H⁺ + 2 e⁻ ⇌ [As(PO₄)(OH)₂]²⁻ + H₂O.", "ωB97M-V": 0.51, "PBE0-D3(BJ)": 0.48, "r²SCAN-D4": 0.39, "LC-ωPBE-D3(BJ)": 0.44, "CCSD(T)": 0.51}], "agreement": {"margin": 0.05, "all methods": {"on_each_member's_sign": {"agree": 2, "disagree": 0}, "on_each_pair's_order": {"agree": 1, "disagree": 0}}, "PBE0-D3(BJ) against ωB97M-V": {"on_each_member's_sign": {"agree": 2, "disagree": 0}, "on_each_pair's_order": {"agree": 1, "disagree": 0}, "mean_difference": -0.035, "mean_absolute_difference_as_percent_of_the_mean_size": 5.8, "mean_absolute_difference_in_changes_between_members_as_percent_of_their_mean_size": 5.3}, "r²SCAN-D4 against ωB97M-V": {"on_each_member's_sign": {"agree": 2, "disagree": 0}, "on_each_pair's_order": {"agree": 1, "disagree": 0}, "mean_difference": -0.135, "mean_absolute_difference_as_percent_of_the_mean_size": 22.3, "mean_absolute_difference_in_changes_between_members_as_percent_of_their_mean_size": 15.8}, "LC-ωPBE-D3(BJ) against ωB97M-V": {"on_each_member's_sign": {"agree": 2, "disagree": 0}, "on_each_pair's_order": {"agree": 1, "disagree": 0}, "mean_difference": -0.08, "mean_absolute_difference_as_percent_of_the_mean_size": 13.2, "mean_absolute_difference_in_changes_between_members_as_percent_of_their_mean_size": 10.5}, "CCSD(T) against ωB97M-V": {"on_each_member's_sign": {"agree": 2, "disagree": 0}, "on_each_pair's_order": {"agree": 1, "disagree": 0}, "mean_difference": 0.06, "mean_absolute_difference_as_percent_of_the_mean_size": 9.9, "mean_absolute_difference_in_changes_between_members_as_percent_of_their_mean_size": 63.2}}}]}